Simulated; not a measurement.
{"formula": "C6H18MgN4O12S2", "space_group": "P-1", "property": "spin–orbit splittings at the band edges", "method": {"name": "r²SCAN with spin–orbit coupling", "program": "dft", "known_error": "In our tests on 11 semiconductors with no atom heavier than tellurium, r²SCAN's split-off energies were typically 5% under the measured ones (in Carrier and Wei, arXiv:cond-mat/0403409), while its gaps are usually too narrow, and its spin splittings have had only one test against measurement (Sakano et al., arXiv:1205.3005)."}, "notes": ["The bands, and so the gap, were made self-consistent with spin–orbit coupling, with no atom moved.", "The crystal has an inversion, which with time reversal keeps every level twofold, so no band's spins are split.", "Coordinates of k are in the reciprocal axes of the conventional cell.", "The remaining notes are on the crystal's structure and ground state.", "In a crystal of molecules, the gap in r²SCAN+rVV10 was typically 35 to 45% narrower than by G₀W₀ in our tests."], "structure": {"cell": {"a": 6.934, "b": 7.622, "c": 8.419, "alpha": 73.9, "beta": 74.73, "gamma": 75.29}, "sites": [["N", "2i", 0.2762, 0.5583, 0.6411], ["N", "2i", 0.3397, 0.4111, 0.7596], ["H", "2i", -0.0032, 0.6961, 0.9101], ["H", "2i", 0.0044, 0.8538, 0.3343], ["H", "2i", 0.1178, 0.6195, 0.0529], ["H", "2i", 0.1838, 0.9651, 0.2583], ["H", "2i", 0.1507, 0.5635, 0.5976], ["H", "2i", 0.2931, 0.1877, 0.8388], ["H", "2i", 0.4031, 0.9841, 0.8268], ["H", "2i", 0.3596, 0.8176, 0.5052], ["H", "2i", 0.4172, 0.6509, 0.1175], ["Mg", "1a", 0, 0, 0], ["C", "2i", 0.3899, 0.6888, 0.597], ["C", "2i", 0.4599, 0.3791, 0.3084], ["C", "2i", 0.4986, 0.5525, 0.2086], ["O", "2i", 0.0821, 0.7308, 0.9675], ["O", "2i", 0.0895, 0.9092, 0.2295], ["O", "2i", 0.1124, 0.2953, 0.4795], ["O", "2i", 0.1709, 0.3819, 0.1732], ["O", "2i", 0.2838, 0.055, 0.8875], ["O", "2i", 0.3443, 0.0813, 0.3148], ["S", "2i", 0.2584, 0.2772, 0.3207]], "relaxed_in": "r²SCAN+rVV10", "starting_structure": "a measured one from the Crystallography Open Database"}, "values": {"r²SCAN_gap_without_the_coupling_eV": 5.19, "r²SCAN_gap_with_the_coupling_eV": 5.2, "valence_top_at": "near k = (0, 0.42, 0.5)", "conduction_bottom_at": "Γ", "valence_spin_splitting_meV": 0, "valence_spin_splitting_coefficient_α_eV_Å": 0, "conduction_spin_splitting_meV": 0, "conduction_spin_splitting_coefficient_α_eV_Å": 0}, "ground_state": {"method": "r²SCAN+rVV10", "program": "dft", "energy_above_hull_meV_per_atom": 163, "magnetic_order": "none"}, "notes_on_the_results": {"notes": ["Without the coupling, neither edge is a threefold level that lies clear of the other bands, so no split-off energy is given.", "The remaining notes are on the crystal's structure and ground state.", "Its volume ends 5% smaller than in the measured structure from which it began. The calculation leaves out thermal and zero-point expansion."]}, "run_times": {"this_property": ["r²SCAN single point, 2 runs (43 atoms): 7 s (24 k-points) and 10 s (100 k-points) on 16 vCPUs (AMD EPYC).", "r²SCAN single point with band energies, 2 runs (43 atoms, 24 k-points): 9 s (bands at 124 k-points) and 19 s (bands at 29 k-points) on 16 vCPUs.", "r²SCAN+SOC single point with band energies (43 atoms, 24 k-points, with a search for the band edges over many further k-points): 20 s on 16 vCPUs (AMD EPYC).", "Together these used 17 vCPU-minutes."]}}